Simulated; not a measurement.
{"formula": "MgSn2O5", "space_group": "Cmcm", "property": "point defect", "of": {"defect": "O vacancy", "site": ["O", "8f", 0, 0.0516, 0.1151]}, "method": {"name": "DD-RSH-CAM supercell at one k-point, with the atoms held where r²SCAN left them after a search in PBEsol, and corrected for its size", "program": "VASP 6.6.1, with our DFT code for the band gap and the permittivities, and pydefect 0.10.1 for the correction", "known_error": "Seven anion vacancies' levels were 0.2 eV from measured ones on average."}, "notes": ["VASP then ran DD-RSH-CAM on three of the defect's structures and on the perfect cell, with the atoms held. Those are the states that were stable in r²SCAN or might become so, and the hybrid hasn't tested any other charge. The valence-band top is the perfect cell's highest level, moved by r²SCAN's step from its k-point to the true top, and the gap of 5.2 eV is DD-RSH-CAM's by our DFT code. These values leave out spin–orbit coupling, which hardly changes the ground state's gap. DD-RSH-CAM's share of exact exchange falls from 100% at short range to 28% at long range, which is the inverse of the crystal's electronic permittivity, and is half way between at 0.4 Å.", "The remaining notes are on the crystal's structure and ground state.", "The gap in r²SCAN is typically 20 to 30% too narrow, by our tests."], "caution": "Some of these results are doubtful; see the notes after them.", "structure": {"cell": {"a": 3.941, "b": 10.319, "c": 10.214}, "sites": [["Mg", "4c", 0, 0.1877, 0.25], ["Sn", "8f", 0, 0.1356, 0.5666], ["O", "4c", 0, 0.7745, 0.25], ["O", "8f", 0, 0.0516, 0.1151], ["O", "8f", 0, 0.3059, 0.0642]], "relaxed_in": "r²SCAN", "starting_structure": "a calculated one from the Materials Project"}, "values": {"host_band_gap_eV": 5.23, "stable_charges": [2, 1, 0], "further_charges_may_be_stable": true, "transition_levels": [{"charges": "+2/+1", "above_valence_band_eV": 3.84, "below_conduction_band_eV": 1.39}, {"charges": "+1/0", "above_valence_band_eV": 3.98, "below_conduction_band_eV": 1.25}]}, "ground_state": {"method": "r²SCAN", "program": "our DFT code", "energy_above_hull_meV_per_atom": 57, "magnetic_order": "none"}, "notes_on_the_results": {"notes": ["Charges from +2 to 0 were calculated, in a supercell of 80 atoms whose images lie 10.2 Å apart. There, at one mean-value k-point, away from Γ, VASP relaxed eight defect structures with PBEsol, and then, with r²SCAN, the best at each charge that the defect held. A relaxation stops, often at its first step in the second functional, once it is predicted to gain under 4 meV more in the first or 8 meV in the second, and that gain is counted. One that runs out of steps may have up to 50 meV left. The size correction (after Kumagai and Oba) uses a static permittivity of 8.1 to 10.8 by axis. Of three sites it is on the one that is lowest at a charge of +2, by 0.49 and 0.53 eV in PBEsol. Its other charges were started only there, and on another site its levels may differ.", "As the Fermi level rises through the gap, the defect's charge goes from +2 to +1, then 0. (+2/+1) lies 3.84 eV above the valence-band top and 1.39 eV below the conduction-band bottom. (+1/0) lies 3.98 eV above the valence-band top and 1.25 eV below the conduction-band bottom. No negative state was found to be stable in the gap.", "Counting from the valence-band top, the study from r²SCAN's energies, in HSE06's gap of 3.6 eV, has (+2/+1) at 2.39 eV; (+1/0) at 2.57 eV. That puts (+2/+1) 1.22 eV and (+1/0) 1.04 eV below HSE06's conduction-band bottom.", "At a charge of +2, its nearest Mg (at first 1.97 Å away) moves about 0.25 Å outwards, and its 2 nearest Sn (at first 1.99 to 2.05 Å away) move about 0.25 Å outwards. At a charge of +1, with one unpaired electron and 63% of the atoms' spin on one Sn and one O, its nearest Mg (at first 1.97 Å away) moves about 0.2 Å outwards, and its 2 nearest Sn (at first 1.99 to 2.05 Å away) move by up to 0.2 Å outwards. At a charge of 0, its nearest Mg (at first 1.97 Å away) moves about 0.1 Å outwards, and its 2 nearest Sn (at first 1.99 to 2.05 Å away) move by up to 0.1 Å outwards and 0.3 Å inwards.", "At a charge of +1, DD-RSH-CAM leaves a force of 0.9 eV/Å, net of any in the perfect cell, on an atom, so that state might gain up to some tenths of an eV by relaxing.", "No run was made at a negative charge, since the search stops where PBEsol shows no level of the defect's own for more electrons, so such a state isn't ruled out.", "The charge +1 is stable by only 0.07 eV, which is within this method's error, so it may not be stable at all. In our tests on nine oxides of Zn, Cd or main-group metals, DD-RSH-CAM's gap was always wider than the measured one, by 0.7 eV on average. So this gap may be too wide, and levels may lie nearer one edge or both than is given."]}, "run_times": {"this_property": ["Our DFT code, r²SCAN DFPT permittivity and Born charges with their ground state (16 atoms, 80 k-points, further k-points of its own for the field's response): 52 s on 4 vCPUs (Intel Xeon 6975P-C).", "Our DFT code, RPA@r²SCAN dielectric matrix at one q-point with its ground state (16 atoms, 3 k-points, 867 empty bands, 150 eV screening cutoff): 14 s on 16 vCPUs (AMD EPYC).", "Our DFT code, DD-RSH-CAM single point (16 atoms, 81 k-points): 59 s on 16 vCPUs (AMD EPYC).", "Our DFT code, DD-RSH-CAM's screened stand-in single point with band energies (16 atoms, 81 k-points, bands at 3 k-points): 2.7 min on 16 vCPUs (AMD EPYC).", "Our DFT code, r²SCAN single point (16 atoms, 48 k-points): 13 s on 4 vCPUs (Intel Xeon Platinum 8488C).", "Our DFT code, HSE06 single point with band energies (16 atoms, 81 k-points, bands at 3 k-points): 86 s on 16 vCPUs (AMD EPYC).", "Our DFT code, r²SCAN single point with band energies (16 atoms, 96 k-points, bands at 4 k-points): 8 s on 4 vCPUs (Intel Xeon 6975P-C).", "Our DFT code, r²SCAN DFPT Γ-point phonons, permittivity and Born charges with their ground state (16 atoms, 80 k-points, further k-points of its own for the field's response): 88 s on 4 vCPUs (Intel Xeon 6975P-C).", "pydefect, finite-size charge corrections, 10 runs: 2 to 3 s each on 4 vCPUs, summing to 22 s.", "Its runs, timed or not, include those on the perfect crystal, and the semilocal search for the defect's structures."]}}